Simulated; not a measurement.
{"formula": "Sr3La3ScTe8", "space_group": "R-3m", "property": "Bader charges", "method": {"name": "r²SCAN+rVV10, with Bader's analysis of the density", "program": "our DFT code", "known_error": "In our tests on over 100 crystals, our DFT code's and VASP's mean charges of an element differed by 0.01 e in the median, and by about 0.3 e at most, in perchlorates, where our DFT code's match a calculation with all the electrons."}, "notes": ["Sites are numbered by element in the order of the structure's list, and are given only where an element's atoms differ by 0.05 e or more.", "A Bader charge is not an oxidation state: in a salt it's usually smaller, and in an alloy it also counts how the atoms share the space.", "Our own script averages the atoms' charges, and gives any maximum of the density on a bond between two like atoms of a non-metal or metalloid to those atoms.", "Electrons between the atoms, as in an electride, count as an atom's unless the density has a maximum there.", "The values leave out spin–orbit coupling."], "structure": {"cell": {"a": 9.082, "c": 22.951}, "sites": [["Sr", "9d", 0.5, 0, 0.5], ["La", "9e", 0.5, 0, 0], ["Sc", "3a", 0, 0, 0], ["Te", "6c", 0, 0, 0.2509], ["Te", "18h", 0.157, 0.843, 0.0765]], "relaxed_in": "r²SCAN+rVV10", "starting_structure": "a calculated one from the Alexandria database"}, "values": {"mean_charges_e": {"Sr": 1.44, "La": 1.64, "Sc": 1.69, "Te": -1.37}, "charges_of_unlike_sites_e": {"Te1": -1.45, "Te2": -1.34}, "mean_basin_volumes_Å3": {"Sr": 20.4, "La": 24.4, "Sc": 12.8, "Te": 49.2}}, "ground_state": {"method": "r²SCAN+rVV10", "program": "our DFT code", "energy_above_hull_meV_per_atom": 57, "magnetic_order": "none"}, "notes_on_the_results": {"notes": ["The remaining notes are on the crystal's structure and ground state.", "The ground state's Fermi level lies about 0.7 eV above a gap of about 1.3 eV, with 2 electrons between them for every 15 atoms."]}, "run_times": {"this_property": ["Our DFT code, r²SCAN+rVV10 single point with Bader charges (15 atoms, 6×6×6 k-mesh): 20 s on 16 vCPUs (AMD EPYC)."]}}